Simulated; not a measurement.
{"material": "amorphous Nb₀.₈Sn₀.₂O₁.₇₅N₀.₄₄ on 4H-SiC", "family": "amorphous insulators on GaN and silicon carbide", "design": {"channel": "4H-SiC", "host": "Nb", "guest": "Sn", "share": 0.2, "nitrogen": 0.2}, "what": "one cell of amorphous Nb₀.₈Sn₀.₂O₁.₇₅N₀.₄₄", "formula": "Nb26Sn6N14O56", "method": "Quenched from the melt with the learned potential PET-MAD, which also gave the vibrations, and relaxed with its cell in r²SCAN (our DFT code). The gap with vibrations is from one snapshot, so its difference from the gap at rest is noisy. A gap is at Γ. It passes over one filled level for every 20 anions, and up to as many empty ones that are spread over fewer than ten atoms. The optical permittivity is from r²SCAN in VASP.", "check_against_measurements": {"summary": "Barriers for holes were compared with 18 photoemission values from three groups, mostly of simple oxides on GaN. A change of insulator within one group's values was 0.63 eV off, against 1.03 eV for predicting no change, but among the metal oxides alone it was hardly better than predicting no change. Barriers for electrons failed the same check (1.6 eV off, no better than no change), and oxynitrides, the interface's own dipole and the other properties are unchecked.", "properties": {"barrier for holes": {"bar": "missed, with an error in a change of 0.63 eV, where 0.5 was allowed and predicting no change gives 1.03", "least_change_taken_as_resolved": "0.65 eV"}}, "failed": {"barrier for electrons": "an error in a change of 1.63 eV, against a bar of 0.50 and 1.60 for predicting no change"}}, "known_limit": "Against 12 measured cases on GaN and SiC, ten of this method's conduction edges were within about 0.8 eV, as often high as low. MgO's was about 3 eV too low, and that of an oxide of Al and Ti 1.5 eV too high. So a change in the barrier for electrons between insulators was no better than predicting none.", "caveats": ["By our own rule, a cell is partly crystallised if its cations' strongest Bragg peak is over half a perfect crystal's. Glassy ones have 0.15 to 0.4 of it, and some lie between.", "The hybrid's gaps of these glasses can miss those of real films by about 2 eV either way. Silica's is 9.9 eV against a measured 8.9 (Afanas'ev and Stesmans, 2000), and MgO's barriers on GaN are 2.3 eV for holes and 0.1 for electrons, against a measured 1.2 and 2.8 (Supardan and colleagues, 2019)."], "quench_ps": 14.7, "partly_crystallised": false, "gap_ev": {"r2scan": 2.475, "hse06": 3.26, "dielectric_dependent_pbe0": 3.785, "dielectric_dependent_pbe0_with_vibrations": 3.437}, "cations": {"Nb": {"anions_around": 5.231, "median_bond_angstrom": 1.952}, "Sn": {"anions_around": 5.0, "median_bond_angstrom": 2.068}}, "largest_force_left_ev_angstrom": 0.044, "structure_from_learned_potential": {"lattice_angstrom": [[11.755, 0.0, 0.0], [0.0, 11.755, 0.0], [0.0, 0.0, 11.755]], "sites_fractional": [["O", 0.5366, 0.3514, 0.9422], ["O", 0.71, 0.3217, 0.0681], ["O", 0.678, 0.4513, 0.8145], ["N", 0.4198, 0.4506, 0.6879], ["Nb", 0.0107, 0.8469, 0.8281], ["O", 0.4818, 0.6766, 0.2511], ["N", 0.6241, 0.2451, 0.6557], ["O", 0.0571, 0.9116, 0.9697], ["O", 0.5897, 0.9374, 0.3581], ["Sn", 0.8934, 0.7782, 0.4124], ["Nb", 0.9058, 0.2349, 0.4478], ["Nb", 0.8199, 0.4915, 0.5139], ["O", 0.2222, 0.009, 0.1068], ["O", 0.3199, 0.2613, 0.3261], ["Nb", 0.2416, 0.8905, 0.2424], ["O", 0.8246, 0.9267, 0.0066], ["O", 0.7681, 0.1489, 0.3792], ["Nb", 0.811, 0.5939, 0.8045], ["O", 0.1021, 0.1153, 0.8758], ["O", 0.8002, 0.5345, 0.9549], ["O", 0.4143, 0.1257, 0.9817], ["O", 0.6536, 0.5269, 0.1425], ["O", 0.9475, 0.7259, 0.0651], ["O", 0.9795, 0.4904, 0.1193], ["Nb", 0.0572, 0.4331, 0.6308], ["O", 0.1261, 0.7972, 0.7372], ["Nb", 0.6757, 0.9806, 0.016], ["Nb", 0.9443, 0.8851, 0.1216], ["O", 0.8507, 0.6468, 0.5125], ["N", 0.2919, 0.6771, 0.5662], ["O", 0.0992, 0.5697, 0.7074], ["O", 0.09, 0.5752, 0.4978], ["N", 0.2018, 0.3829, 0.5588], ["N", 0.3102, 0.9273, 0.5996], ["Sn", 0.3284, 0.5993, 0.2568], ["Nb", 0.1945, 0.3095, 0.4121], ["O", 0.7691, 0.3202, 0.5003], ["Nb", 0.7007, 0.125, 0.7588], ["Nb", 0.02, 0.3452, 0.1771], ["Nb", 0.6588, 0.4569, 0.994], ["O", 0.8744, 0.5013, 0.6849], ["O", 0.5567, 0.5992, 0.96], ["Nb", 0.4497, 0.1899, 0.6234], ["N", 0.9011, 0.2756, 0.252], ["O", 0.3999, 0.8939, 0.2079], ["Sn", 0.7415, 0.2185, 0.2133], ["Nb", 0.1051, 0.0811, 0.03], ["Nb", 0.6436, 0.9367, 0.5316], ["Nb", 0.0354, 0.6387, 0.1666], ["O", 0.0953, 0.2395, 0.0813], ["N", 0.4162, 0.3369, 0.6945], ["O", 0.847, 0.1725, 0.8014], ["O", 0.0807, 0.1996, 0.42], ["O", 0.6781, 0.7278, 0.3189], ["N", 0.6544, 0.0982, 0.125], ["O", 0.2063, 0.9827, 0.3653], ["O", 0.2646, 0.7504, 0.3136], ["O", 0.4789, 0.2598, 0.1605], ["N", 0.6866, 0.6903, 0.7764], ["N", 0.9581, 0.394, 0.4968], ["O", 0.4888, 0.3088, 0.4758], ["O", 0.3978, 0.4595, 0.1855], ["Nb", 0.2204, 0.0309, 0.5267], ["Nb", 0.4524, 0.3544, 0.2922], ["O", 0.1145, 0.065, 0.6331], ["Sn", 0.997, 0.1363, 0.7335], ["N", 0.5362, 0.8147, 0.5571], ["O", 0.4425, 0.0885, 0.7413], ["O", 0.0968, 0.8286, 0.1825], ["O", 0.6301, 0.8566, 0.1234], ["O", 0.6194, 0.295, 0.3084], ["O", 0.8802, 0.8688, 0.2612], ["O", 0.5604, 0.8816, 0.9219], ["O", 0.5298, 0.4921, 0.3659], ["O", 0.9131, 0.1486, 0.5736], ["O", 0.9179, 0.7128, 0.8247], ["O", 0.7667, 0.5066, 0.3589], ["O", 0.191, 0.6044, 0.1543], ["O", 0.3065, 0.1661, 0.5305], ["O", 0.1191, 0.391, 0.2911], ["Nb", 0.5624, 0.7256, 0.8666], ["Nb", 0.3975, 0.794, 0.6244], ["O", 0.3128, 0.4798, 0.3828], ["N", 0.6326, 0.1019, 0.907], ["O", 0.66, 0.4889, 0.5815], ["N", 0.557, 0.0914, 0.51], ["Nb", 0.6384, 0.5761, 0.2912], ["O", 0.0393, 0.3057, 0.7208], ["Nb", 0.5403, 0.2086, 0.0203], ["Nb", 0.5504, 0.8337, 0.254], ["Sn", 0.3855, 0.9881, 0.8763], ["Nb", 0.6318, 0.2266, 0.4665], ["N", 0.6914, 0.9916, 0.6801], ["O", 0.7864, 0.8861, 0.484], ["O", 0.9806, 0.0459, 0.1262], ["O", 0.9474, 0.9642, 0.7549], ["Nb", 0.1237, 0.6931, 0.5869], ["O", 0.0405, 0.8046, 0.5028], ["O", 0.4303, 0.7366, 0.7774], ["Sn", 0.3255, 0.508, 0.5508], ["Nb", 0.5876, 0.4057, 0.6926], ["O", 0.9721, 0.6606, 0.3046]]}, "structure_after_r2scan": {"lattice_angstrom": [[11.729, 0.148, -0.281], [0.148, 11.588, -0.002], [-0.281, -0.002, 11.935]], "sites_fractional": [["O", 0.5393, 0.3565, 0.9327], ["O", 0.7015, 0.3226, 0.0762], ["O", 0.6687, 0.4619, 0.8144], ["N", 0.4071, 0.4412, 0.7078], ["Nb", 0.0182, 0.8432, 0.8214], ["O", 0.4852, 0.6842, 0.2605], ["N", 0.6225, 0.241, 0.6691], ["O", 0.0535, 0.9078, 0.9664], ["O", 0.6099, 0.9504, 0.3556], ["Sn", 0.8827, 0.7739, 0.4072], ["Nb", 0.9068, 0.2362, 0.452], ["Nb", 0.8106, 0.4921, 0.5291], ["O", 0.2211, 0.0057, 0.1084], ["O", 0.3341, 0.2574, 0.3179], ["Nb", 0.2385, 0.8971, 0.2461], ["O", 0.8131, 0.9191, 0.013], ["O", 0.7633, 0.1542, 0.3882], ["Nb", 0.8108, 0.5976, 0.8159], ["O", 0.1048, 0.1157, 0.8776], ["O", 0.8021, 0.5257, 0.9602], ["O", 0.4226, 0.1232, 0.9712], ["O", 0.6568, 0.533, 0.1434], ["O", 0.9363, 0.7222, 0.0709], ["O", 0.9735, 0.4821, 0.1276], ["Nb", 0.0796, 0.4304, 0.6164], ["O", 0.1301, 0.7924, 0.7304], ["Nb", 0.6676, 0.9808, 0.0198], ["Nb", 0.9414, 0.8833, 0.1265], ["O", 0.8502, 0.6441, 0.5122], ["N", 0.3, 0.6707, 0.5539], ["O", 0.1004, 0.5679, 0.6975], ["O", 0.0927, 0.5697, 0.4917], ["N", 0.2229, 0.3861, 0.5464], ["N", 0.3124, 0.9251, 0.5812], ["Sn", 0.3296, 0.6064, 0.253], ["Nb", 0.2135, 0.2927, 0.4154], ["O", 0.7688, 0.315, 0.5177], ["Nb", 0.7107, 0.1237, 0.7635], ["Nb", 0.0145, 0.3345, 0.1845], ["Nb", 0.6568, 0.4626, 0.9934], ["O", 0.8575, 0.5082, 0.695], ["O", 0.5521, 0.6038, 0.9604], ["Nb", 0.4537, 0.1878, 0.6287], ["N", 0.8975, 0.2664, 0.2625], ["O", 0.3993, 0.9063, 0.2318], ["Sn", 0.7343, 0.2152, 0.223], ["Nb", 0.0995, 0.0743, 0.0266], ["Nb", 0.6472, 0.9385, 0.531], ["Nb", 0.0275, 0.6319, 0.1706], ["O", 0.0833, 0.2326, 0.0836], ["N", 0.4047, 0.3308, 0.7071], ["O", 0.8583, 0.1796, 0.794], ["O", 0.0907, 0.1948, 0.4337], ["O", 0.6913, 0.7291, 0.3215], ["N", 0.6467, 0.0998, 0.1276], ["O", 0.1897, 0.9853, 0.3632], ["O", 0.265, 0.7533, 0.3142], ["O", 0.4735, 0.2727, 0.1407], ["N", 0.6876, 0.7034, 0.7887], ["N", 0.9525, 0.3939, 0.5064], ["O", 0.4861, 0.3242, 0.5056], ["O", 0.3957, 0.4758, 0.1653], ["Nb", 0.2113, 0.0347, 0.5229], ["Nb", 0.4455, 0.3612, 0.2691], ["O", 0.1325, 0.0643, 0.6472], ["Sn", 0.0065, 0.1387, 0.73], ["N", 0.5423, 0.8136, 0.5409], ["O", 0.4381, 0.0802, 0.7387], ["O", 0.0934, 0.8283, 0.183], ["O", 0.6146, 0.8569, 0.1245], ["O", 0.603, 0.2867, 0.311], ["O", 0.8786, 0.8752, 0.263], ["O", 0.5473, 0.8912, 0.9203], ["O", 0.5274, 0.4885, 0.3538], ["O", 0.9252, 0.14, 0.5695], ["O", 0.9246, 0.7113, 0.8296], ["O", 0.757, 0.499, 0.3702], ["O", 0.1838, 0.6043, 0.158], ["O", 0.3088, 0.1635, 0.5182], ["O", 0.1205, 0.3707, 0.2947], ["Nb", 0.5587, 0.7325, 0.8676], ["Nb", 0.4033, 0.7914, 0.6062], ["O", 0.3152, 0.4772, 0.3664], ["N", 0.6446, 0.1071, 0.9084], ["O", 0.6505, 0.4897, 0.5843], ["N", 0.5596, 0.099, 0.5099], ["Nb", 0.6388, 0.5774, 0.2896], ["O", 0.06, 0.3043, 0.7091], ["Nb", 0.5443, 0.2127, 0.0109], ["Nb", 0.5544, 0.8429, 0.2614], ["Sn", 0.3742, 0.9877, 0.8696], ["Nb", 0.6264, 0.2378, 0.4736], ["N", 0.6936, 0.9909, 0.681], ["O", 0.7919, 0.8863, 0.4913], ["O", 0.9741, 0.0441, 0.1179], ["O", 0.9529, 0.9651, 0.7501], ["Nb", 0.1298, 0.6895, 0.5792], ["O", 0.0366, 0.7993, 0.4968], ["O", 0.4359, 0.7454, 0.7622], ["Sn", 0.3607, 0.5009, 0.5326], ["Nb", 0.5791, 0.4066, 0.6937], ["O", 0.9655, 0.6577, 0.3046]]}, "run_times": ["r²SCAN and HSE06 on the channel's crystal in our DFT code (8 atoms): 8 s on 16 vCPUs (Intel Xeon).", "melt, quench and vibrations of the glass with PET-MAD, 6 runs (102 atoms): 1,849 to 1,999 s each on 4 vCPUs (AMD EPYC).", "r²SCAN relaxation of the glass in our DFT code, 6 runs (102 atoms): 326 to 977 s each on 16 vCPUs (Intel Xeon).", "levels of the glass in our DFT code, once with HSE06 and twice with dielectric-dependent PBE0, 6 runs (102 atoms): 432 to 887 s each on 16 vCPUs (Intel Xeon).", "melt and quench of the insulator on the channel with PET-MAD, 10 runs (274 atoms): 1,316 to 1,963 s each on 16 vCPUs (AMD EPYC).", "r²SCAN relaxation of the stack in our DFT code, 10 runs (370 atoms): 217 to 728 s each on 16 vCPUs (Intel Xeon)."]}